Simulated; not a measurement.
{"formula": "Ni2Al2Se5", "space_group": "P-3m1", "property": "band gap and magnetic moments under pressure", "method": {"name": "r²SCAN+rVV10, from cells of slightly less and more volume with the shape and atoms relaxed, at 0 K", "program": "dft", "known_error": "In our tests of r²SCAN on nine mostly stiff crystals without moments, the gap's dE/d ln V was on average 1.0 eV from the measured one and its dE/dP 7 meV per GPa, though a soft crystal's error per GPa can be many times that, and those tests say nothing of a magnet's slopes."}, "notes": ["Its molecules, chains or layers are only weakly bound to one another, so the modulus, and any slope per GPa, is rough.", "The remaining notes are on the crystal's structure and ground state.", "r²SCAN's large moments can open a gap in a chalcogenide or pnictide of Fe, Co or Ni that is really a metal, as FeSe is, though a real gap may also be over twice as wide.", "r²SCAN+rVV10 can choose the wrong magnetic order, or give one to a crystal that really has none."], "caution": "Some of these results are doubtful; see the notes after them.", "structure": {"cell": {"a": 3.743, "c": 15.539}, "sites": [["Ni", "2d", "1/3", "2/3", 0.0943], ["Al", "2d", "1/3", "2/3", 0.6805], ["Se", "1a", 0, 0, 0], ["Se", "2d", "1/3", "2/3", 0.3914], ["Se", "2d", "1/3", "2/3", 0.8292]], "relaxed_in": "r²SCAN+rVV10", "starting_structure": "a calculated one from the Alexandria database"}, "values": {"gap_slope_with_pressure_meV_per_GPa": -41.4, "gap_slope_with_log_volume_eV": 1.68, "least_direct_gap_slope_with_log_volume_eV": 0.62, "log_moment_slope_with_log_volume": 0.22, "hydrostatic_bulk_modulus_GPa": 40.6}, "ground_state": {"method": "r²SCAN+rVV10", "program": "dft", "energy_above_hull_meV_per_atom": 23, "band_gap_eV": 0.66, "magnetic_order": "antiferromagnetic"}, "notes_on_the_results": {"notes": ["With 2% less and more volume (steps of 0.02 in ln V), and the shape and atoms relaxed, in the same magnetic order, the pressure changes by +0.94 and −0.68 GPa, which is a bulk modulus of 40.6 GPa. Each 1% of volume changes a by 0.20% and c by 0.60%.", "The r²SCAN+rVV10 gap changes by −33 meV when squeezed and by +34 meV when stretched, so dE/d ln V is 1.68 eV and dE/dP is −41.4 meV per GPa.", "The least direct gap changes by −12 meV when squeezed and by +13 meV when stretched, so its dE/d ln V is 0.62 eV and its dE/dP is −15.3 meV per GPa.", "The integral of the spin density's size, which is 0.38 μB per atom, changes by −0.50% when squeezed and by +0.37% when stretched, so d ln m/d ln V is 0.22.", "A slope of under 1 eV in the volume is within the method's error, so even its sign is unsure."]}, "run_times": {"this_property": ["r²SCAN+rVV10 relaxation in a fixed cell, 7 runs (9 atoms, 300 k-points, spin-polarised): from 13 s (1 step) to 41 s (4 steps) on 16 vCPUs (AMD EPYC), summing to 3.6 min.", "r²SCAN+rVV10 single point with band energies, 3 runs (9 atoms, 300 k-points, bands at 37 k-points, spin-polarised): 13 to 16 s each on 16 vCPUs (AMD EPYC), summing to 43 s.", "Together these used 69 vCPU-minutes."]}}